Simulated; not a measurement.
{"property": "core-level binding energies and their shifts (XPS)", "surface": "Si(100)-(2×1), with one H on each dimer atom", "species": "Ta(NMe2)5 (pentakis(dimethylamido)tantalum), adsorbed whole. No atom of it is within bonding distance of the surface, and it has no ordinary hydrogen bond.", "structure_from": "r²SCAN+rVV10 in our DFT code relaxed it, after a search with a learned potential. It's the lowest structure found in which the adsorbate stays whole, and its reactions, which may lead lower, weren't searched for. In that functional it lies at -0.78 eV from the clean slab and the free adsorbate.", "series": ["Core levels after adsorption of compounds of Ta on Si(100)-(2×1), with one H on each dimer atom, changing the ligands", "Core levels after adsorption of Ta(NMe2)5 on H-ended Si, changing the face", "Core levels after adsorption of Ta(NMe2)5 on the metals, nitrides and oxides that meet in selective deposition, changing the surface", "Core levels after adsorption of Ta(NMe2)5 on Si(100), changing how the surface is ended"], "slab": "The slab was cut from the bulk crystal, with 7 atomic layers and an H-capped back. The lowest 2 layers and their H are held. Here its cell has 56 Si, 54 H, Ta, 10 C and 5 N in all, on 1.18 nm², which makes 0.85 of the added species per nm². This is the flat monohydride, whereas a wafer that was last cleaned in HF is rougher and richer in H.", "definition": "A binding energy is the energy that takes one electron out of that atom's core shell, with the other electrons relaxed and the nuclei held, as in the main line of an X-ray photoelectron spectrum (XPS). It counts from the clean face's vacuum level, with the substrate's own lines held where they are on the clean face, as spectra are aligned in practice. A measured spectrum counts from the sample's Fermi level, and so lies several eV lower, so it's the distances between the lines here, the substrate's included, that compare with one. A shift is this line less the other, so that a positive one is a higher binding energy. Its initial-state part is the change in the depth of the shell's Kohn–Sham level without a hole, and its final-state part is the rest, which is negative where the hole is better screened. Satellites, multiplets and vibrations are left out.", "method": "Plane-wave PAW DFT in VASP 6.6.1, in r²SCAN, HSE06 and PBEsol, all on that one structure, with a cutoff of 450 eV, real-space projectors, Gaussian smearing of 0.05 eV, a shifted 2×2 mesh, and the Coulomb kernel cut off across the vacuum. The PAW files are Si_GW, H, Ta_pv, C and N_GW. Each energy is the difference of two self-consistent total energies, with and without the hole (ΔSCF). The hole is spherical and has no spin, and the rest of the core is frozen. The runs have no spin. The electron leaves the slab. Our own classical correction turns the thin slab, with a hole in every cell, into a thick solid with one hole. It treats the hole as a charge in a layered dielectric (after Komsa and Pasquarello, Phys. Rev. Lett. 110, 095505, 2013), whose permittivity is the slab's own answer to a field in r²SCAN. With a hole the bands' fillings are held, with few or no empty bands, so VASP's warnings of too few bands and of their order are expected. The energy is minimised until a step gains under 3 meV, or for at most 16 steps (twice, if those still gain over 30), in PBEsol from the ground state's orbitals, and then in each other functional from the last one's. That aims at the state which grows out of the ground state, though where the hole pulls an empty level down, electrons can drift into it. HSE06 took one point of that mesh, plus r²SCAN's change from there to the whole mesh. Charges are Bader's, from critic2, and count the hole's own. They're only a rough guide to a shift, since a hole makes its atom's basin swell, and the border between two atoms of one element moves easily. So a species' gain of Bader electrons overstates what the hole draws from the slab, most of all where its atom is bonded to the surface. A bond here is a distance within about 0.4 Å of the sum of two covalent radii.", "scale": "The calculation gives only differences, so each functional is made to match one measured line of each element, which no shift depends on: Ta 4f7/2 at 21.6 eV from the Fermi level in tantalum (as given by the X-Ray Data Booklet), with HSE06 made to match r²SCAN on TaCl5 gas instead; N 1s at 405.52 eV in NH3 gas (as given by Jana and Herbert, 2023); C 1s at 290.84 eV in CH4 gas (as given by Wang and Chong, 2025); Si 2p3/2 at 107.1 eV in SiH4 gas (our estimate from the 107.3 eV that Ozaki et al., 2016 give for Si 2p, which we take for the doublet's centre). ", "known_errors": "Our lab check was on bare and ended faces of Si, Ge, diamond and SiC, small organic molecules on Si and Ge, and bare III–V faces. r²SCAN missed 31 measured shifts between two lines of one element in one sample by 0.12 eV on average, or 25% of their mean size (HSE06 by 0.12 eV and PBEsol by 0.14 eV), and by 0.6 at most, and had the right sign in 24 of the 25 of 0.2 eV or more. It missed 6 distances between lines of unlike elements by 0.17 eV on average, or 0.06% (HSE06 by 0.16 eV and PBEsol by 0.24 eV), and by 0.3 at most. In a change of those from one species or surface to another it missed by 0.23 eV, or 25% of the changes' mean size. That met our own marks. It had no case like this one, with such a species on this sort of substrate, so these values' errors may be larger. A transition metal's own line in a compound is less sure: r²SCAN missed 6 measured shifts of Ti, Cr, Fe and Co between gases by 0.45 eV on average, or 18% (HSE06 by 0.30 eV). The scale of Ta is set in a metallic crystal, and carries over to other materials less well. On such scales r²SCAN's binding energies of gases were off from measurements by -0.1 to +0.1 eV for Sn, -1.2 to -0.3 eV for Ti, -1.1 to -0.3 eV for Cr, +0.3 to +0.4 eV for Fe and +0.2 to +0.9 eV for Co (at most 0.3%), and no other element was tested. A distance between such a line and another element's has that error too, and shifts between like compounds should be surer. On the molecules by which we chose the PAW files, r²SCAN's shifts differed on average from those of all-electron PySCF, whose whole core relaxes, by 0.19 eV for Ta (6%; 3 molecules; 0.07 eV in the final-state part alone), 0.04 eV for N (1%; 8 molecules; 0.02 eV in the final-state part alone), 0.05 eV for C (1%; 10 molecules; 0.03 eV in the final-state part alone) and 0.18 eV for Si (7%; 6 molecules; 0.11 eV in the final-state part alone). In tests on a few insulators and semiconductors, a line moved by 0.03 eV on average and 0.16 at most with the holes twice as far apart, at the same coverage (21 holes, in PBEsol); by 0.03 eV on average and 0.10 at most with a thicker slab (9 holes, in PBEsol); by 0.01 eV on average and 0.08 at most with a finer k-mesh (15 holes, in PBEsol); by 0.03 eV on average and 0.13 at most with a cutoff of 600 eV and exact projectors (9 holes, in r²SCAN). No shift of a surface species from a free molecule was checked against measurements, and such a one also has the error of the face's vacuum level. The lines are for this coverage, and include the field of the species in the other cells. In three PBEsol tests outside metals, a quarter of the coverage moved a line by 0.14 to 0.37 eV, or 14 to 27% of the species' change to the vacuum level. A line also depends on its structure: bonds 0.02 Å shorter moved one molecule's Hf 4f by 0.22 eV.", "substrate": {"about": "Its own lines are of a hole on one atom near the clean slab's middle, which is only 4 Å under its outermost atoms, moved by their initial-state shifts to the mean of that element's atoms there.", "binding_energy_eV": {"Si 2p3/2": {"r²SCAN": 103.85, "HSE06": 103.91, "PBEsol": 103.99}}, "standard_deviation_of_those_atoms'_levels_in_r²SCAN_eV": {"Si": 0.17}, "electronic_permittivity_in_the_slab's_middle_in_r²SCAN": 11.2, "change_of_the_vacuum_level_from_the_clean_face's_in_r²SCAN_eV": -0.34}, "lines": [{"line": "Ta 4f7/2", "atom": "Ta1", "which_is": "Ta in Ta(NMe2)5 (which has no bond to the surface), bonded to 5 N", "atoms_like_it_with_itself": 1, "bond_lengths_ang": {"N": [1.98, 2.04, 2.04, 2.04, 2.04]}, "height_over_the_clean_face's_outermost_heavy_atom_ang": 4.6, "binding_energy_eV": {"r²SCAN": 28.69, "HSE06": 28.62, "PBEsol": 28.18}, "shifts": [{"from": "free Ta(NMe2)5's Ta bonded to 5 N", "eV": {"r²SCAN": -0.68, "HSE06": -0.72, "PBEsol": -0.71}, "initial-state_part_in_r²SCAN_eV": 0.28, "final-state_part_in_r²SCAN_eV": -0.96}], "in_r²SCAN": {"bader_charge_without_and_with_the_hole_e": [2.56, 2.26], "species'_gain_of_bader_electrons_with_the_hole": 0.1, "correction_for_the_hole's_images_already_included_eV": 3.47}}, {"line": "N 1s", "atom": "N2", "which_is": "N in Ta(NMe2)5 (which has no bond to the surface), bonded to 2 C and Ta", "atoms_like_it_with_itself": 4, "bond_lengths_ang": {"C": [1.44, 1.45], "Ta": [2.04]}, "height_over_the_clean_face's_outermost_heavy_atom_ang": 4.2, "binding_energy_eV": {"r²SCAN": 401.94, "HSE06": 401.96, "PBEsol": 402.09}, "shifts": [{"from": "free Ta(NMe2)5's N bonded to 2 C and Ta (the mean of 4 such atoms, at 402.77 eV in r²SCAN, which lie from 402.74 to 402.81)", "eV": {"r²SCAN": -0.83, "HSE06": -0.87, "PBEsol": -0.86}, "initial-state_part_in_r²SCAN_eV": 0.23, "final-state_part_in_r²SCAN_eV": -1.06}], "in_r²SCAN": {"bader_charge_without_and_with_the_hole_e": [-1.26, -1.2], "species'_gain_of_bader_electrons_with_the_hole": 0.09, "range_of_the_like_atoms'_initial-state_shifts_from_this_one_eV": [0.0, 0.1], "correction_for_the_hole's_images_already_included_eV": 3.42}}, {"line": "N 1s", "atom": "N3", "which_is": "N in Ta(NMe2)5 (which has no bond to the surface), bonded to 2 C and Ta", "atoms_like_it_with_itself": 1, "bond_lengths_ang": {"C": [1.45, 1.45], "Ta": [1.98]}, "height_over_the_clean_face's_outermost_heavy_atom_ang": 6.5, "binding_energy_eV": {"r²SCAN": 402.67, "HSE06": 402.7, "PBEsol": 402.78}, "shifts": [{"from": "free Ta(NMe2)5's N bonded to 2 C and Ta (the one at 403.32 eV in r²SCAN, 1.45, 1.45 and 1.98 Å from its heavy neighbours)", "eV": {"r²SCAN": -0.65, "HSE06": -0.68, "PBEsol": -0.67}, "initial-state_part_in_r²SCAN_eV": 0.23, "final-state_part_in_r²SCAN_eV": -0.88}], "in_r²SCAN": {"bader_charge_without_and_with_the_hole_e": [-1.28, -1.2], "species'_gain_of_bader_electrons_with_the_hole": 0.09, "correction_for_the_hole's_images_already_included_eV": 3.68}}, {"line": "C 1s", "atom": "C4", "which_is": "C in Ta(NMe2)5 (which has no bond to the surface), bonded to 3 H and N", "atoms_like_it_with_itself": 10, "bond_lengths_ang": {"H": [1.09, 1.1, 1.1], "N": [1.45]}, "height_over_the_clean_face's_outermost_heavy_atom_ang": 4.2, "binding_energy_eV": {"r²SCAN": 289.74, "HSE06": 289.73, "PBEsol": 289.69}, "shifts": [{"from": "free Ta(NMe2)5's C bonded to 3 H and N", "eV": {"r²SCAN": -0.93, "HSE06": -0.95, "PBEsol": -0.96}, "initial-state_part_in_r²SCAN_eV": 0.15, "final-state_part_in_r²SCAN_eV": -1.08}], "in_r²SCAN": {"bader_charge_without_and_with_the_hole_e": [0.37, -0.74], "species'_gain_of_bader_electrons_with_the_hole": 0.09, "range_of_the_like_atoms'_initial-state_shifts_from_this_one_eV": [-0.04, 0.36], "correction_for_the_hole's_images_already_included_eV": 3.42}}], "agreement_of_the_functionals": {"shifts_whose_sign_they_agree_on": 4, "shifts_whose_sign_they_disagree_on": 0, "their_mean_span": "0.03 eV, or 4% of the shifts' mean size"}, "structure": {"about": "In Å, with z along the outward normal. The atoms with lines are numbered, and the rest of the species and the slab's nearest atoms follow.", "cell_ang": [[10.872, 0.0, 0.0], [0.0, 10.872, 0.0], [0.0, 0.0, 28.0]], "atoms": ["Ta1 0.00 0.00 0.00", "N2 1.96 0.37 -0.42", "N3 -0.28 0.20 1.95", "C4 -2.64 -1.52 -0.35", "C 2.66 1.54 0.07", "C 2.81 -0.38 -1.31", "H 3.04 2.17 -0.74", "H 2.01 2.15 0.70", "H 3.53 1.23 0.68", "H 2.34 -1.31 -1.60", "H 3.78 -0.60 -0.85", "H 3.03 0.18 -2.24", "C -1.56 2.57 -0.19", "N -0.34 1.91 -0.62", "C 0.31 2.69 -1.65", "H -1.33 3.55 0.26", "H -2.09 1.96 0.55", "H -2.25 2.75 -1.03", "H 1.19 2.17 -2.02", "H 0.61 3.68 -1.29", "H -0.37 2.86 -2.50", "C 0.08 -2.98 -1.10", "N 0.45 -1.99 -0.12", "C 1.50 -2.50 0.74", "H -0.66 -2.57 -1.79", "H -0.35 -3.88 -0.63", "H 0.95 -3.31 -1.68", "H 1.15 -3.39 1.29", "H 1.82 -1.75 1.46", "H 2.38 -2.81 0.16", "C -0.11 1.44 2.69", "C -0.68 -0.88 2.84", "H 0.14 2.26 2.02", "H 0.68 1.35 3.44", "H -1.04 1.71 3.22", "H -1.65 -0.67 3.31", "H -0.75 -1.82 2.30", "H 0.05 -1.01 3.65", "C -2.36 0.09 -2.06", "N -1.77 -0.49 -0.88", "H -1.72 0.87 -2.48", "H -2.52 -0.66 -2.85", "H -3.34 0.53 -1.85", "H -3.60 -1.10 -0.05", "H -2.85 -2.31 -1.09", "H -2.19 -2.00 0.52", "H -2.70 2.78 -3.19", "H 2.84 -2.79 -3.23", "H -7.77 2.50 -3.20", "H -2.43 -3.04 -3.21", "H 0.37 -0.30 -3.14", "H -5.37 -0.01 -3.19", "H 0.07 -5.44 -3.19", "Si -7.43 2.09 -4.59", "Si -5.74 0.37 -4.58", "Si 2.43 -2.37 -4.60", "Si -2.02 -3.38 -4.60", "Si 0.72 -0.66 -4.55", "Si -3.05 3.12 -4.60", "Si -1.08 -1.57 -5.78"]}, "run_times": ["the ground state of a slab in VASP, in PBEsol and then r²SCAN, with its answer to a field (126 atoms): 613 s on 16 vCPUs (AMD EPYC).", "the ground state of a slab in VASP, in PBEsol and then r²SCAN and then HSE06 (126 atoms): 1,078 s on 16 vCPUs (AMD EPYC).", "a core hole of a slab in VASP, in PBEsol and then r²SCAN, 4 runs (126 atoms): 287 to 423 s each on 16 vCPUs (AMD EPYC).", "a core hole of a slab in VASP, in PBEsol and then r²SCAN and then HSE06, 4 runs (126 atoms): 445 to 825 s each on 16 vCPUs (AMD EPYC)."]}